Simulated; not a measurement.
{"formula": "BaZrSe3", "space_group": "Pnma", "property": "refractive index and optical absorption", "method": {"name": "r²SCAN+rVV10 by independent particles, moved to HSE06's gap, without excitons, local fields, phonons or spin–orbit coupling", "program": "dft", "known_error": "In our tests on 54 crystals with direct gaps over 1.2 eV, it missed the refractive index measured below the gap by 3% on average, while Abbe numbers were about a quarter too high, and absorption near the edge was often only half the measured."}, "notes": ["The onsets share the error of HSE06's gap. In our tests on 150 semiconductors to which it gave 1 to 4 eV, HSE06 missed the measured gap by 0.3 eV on average, and was up to about 1 eV too narrow in ionic ones."], "caution": "Some of these results are doubtful; see the notes after them.", "values": {"refractive_index_at_long_wavelengths": 3.08, "electronic_permittivity": 9.49, "refractive_index_at_589_nm": 3.52, "refractive_index_at_589_nm_by_polarisation": {"along a": 3.59, "along b": 3.5, "along c": 3.48}, "birefringence_at_long_wavelengths": 0.04, "birefringence_at_589_nm": 0.108, "abbe_number": null, "onset_of_direct_absorption_at_1_per_μm_eV": 1.44, "onset_above_band_gap_eV": 0.08, "onset_of_direct_absorption_at_10_per_μm_eV": 1.79, "direct_absorption_at_589_nm_per_μm": 21, "efficiency_of_an_ideal_solar_cell_0.5_μm_thick_by_direct_absorption_percent": 30.9}, "structure": {"cell": {"a": 7.475, "b": 10.418, "c": 7.222}, "sites": [["Ba", "4c", 0.0668, 0.25, 0.482], ["Zr", "4a", 0, 0, 0], ["Se", "4c", 0.4959, 0.25, 0.5732], ["Se", "8d", 0.2018, 0.5374, 0.6998]], "relaxed_in": "r²SCAN+rVV10", "starting_structure": "a calculated one from the Open Quantum Materials Database"}, "ground_state": {"method": "r²SCAN+rVV10", "program": "dft", "energy_above_hull_meV_per_atom": 27, "magnetic_order": "none"}, "notes_on_the_results": {"notes": ["Every transition is moved up by 0.36 eV, which makes the least direct gap 1.36 eV, as in HSE06. That is also its band gap.", "The transition across r²SCAN+rVV10's least direct gap, at Γ, is allowed: its Kane energy 2|p|²/m is 1.28 eV, as a mean over polarisations (0.00 along a, 1.8 along b and 2.1 along c). That is summed over the 3 transitions within about 0.03 eV of the lowest.", "Some polarisation reaches 1 per μm at 1.41 eV, and at 1.49 eV all of them do, a spread of 0.08 eV. By axis, it is first reached at 1.49 eV along a, 1.41 eV along b and 1.43 eV along c.", "Up to 8 eV, the mean ε₂, smoothed by 0.1 eV, has peaks of 13 at 3.2 eV and 7.8 at 6.7 eV.", "Light of 589 nm lies above the direct gap, so the index there is the real part of a complex one, which we haven't tested and which can change fast with the wavelength. The mean index doesn't rise from 656 nm to 486, where it is 3.84 and 3.47, so it has no Abbe number.", "Sunlight (AM1.5G) offers 34.4 mA/cm² above the band gap of 1.36 eV, of which a film 500 nm thick on a mirror, with no reflection at its front, absorbs 31.6. With only the radiative loss of a perfect absorber with that gap, a film's efficiency would be 30.9%.", "Spin–orbit coupling, which is left out, narrows the least direct gap by 0.18 eV, and may move the onsets by as much.", "The remaining notes are on the crystal's structure and ground state.", "The crystal lies 27 meV per atom above another structure of this formula, one from the Materials Project in space group Pnma too but with its atoms arranged differently.", "At its size, the gap in r²SCAN+rVV10 is typically 20 to 40% too narrow, by our tests, and can be under half the real one."]}, "run_times": {"this_property": ["HSE06 single point with band energies (20 atoms, 36 k-points, bands at 8 k-points): 65 s on 32 vCPUs (Intel Xeon).", "r²SCAN+rVV10 single point with independent-particle optics (20 atoms, 36 k-points, 18-point k-mesh for the optics, 280 bands, k·p interpolation between the k-points): 4.2 min on 4 vCPUs (Intel Xeon).", "r²SCAN+rVV10 single point with independent-particle optics (20 atoms, 36 k-points, 1 k-point for the optics, 71 empty bands): 91 s on 4 vCPUs (Intel Xeon).", "Together these used 58 vCPU-minutes."]}}